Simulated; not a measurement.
{"formula": "Y2WO6", "space_group": "P2/c", "property": "electronic permittivity and Born charges", "method": {"name": "HSE06 perturbation theory, with the ions held, on the structure from r²SCAN", "program": "dft", "known_error": "In our tests of HSE06 on 19 crystals without moments, the electronic permittivity was typically 2% from the measured one, and at worst 35% too low."}, "notes": ["The indices and the reflectance, at normal incidence, hold well below the gap and above the vibrations, and the polarisability is by Clausius and Mossotti's relation. A single permittivity is a mean over directions, and the single index and the reflectance follow from the mean electronic permittivity. The principal indices are listed lowest first, and the birefringence is their spread.", "Tensors have x along a and y in the plane of a and b, and a Born tensor is that of the atom at its site's listed position, with a row for each direction of the field. An element's sites are numbered in the structure's order.", "The structure's stability wasn't tested in HSE06.", "The values leave out spin–orbit coupling.", "The remaining notes are on the crystal's structure and ground state.", "In a wide-gap oxide of Ti, V, Nb, Ta, Mo or W, the gap in r²SCAN is typically 0 to 15% below the measured edge of absorption, by our tests."], "structure": {"cell": {"a": 7.621, "b": 5.339, "c": 11.363, "beta": 104.46}, "sites": [["Y", "2e", 0, 0.182, 0.25], ["Y", "2f", 0.5, 0.2374, 0.25], ["Y", "4g", 0.2984, 0.3113, 0.9222], ["W", "4g", 0.221, 0.2469, 0.613], ["O", "4g", 0.0095, 0.1419, 0.8883], ["O", "4g", 0.1346, 0.348, 0.4525], ["O", "4g", 0.2103, 0.4872, 0.2281], ["O", "4g", 0.2848, 0.037, 0.7711], ["O", "4g", 0.3516, 0.0208, 0.0702], ["O", "4g", 0.4369, 0.4627, 0.6036]], "relaxed_in": "r²SCAN", "starting_structure": "a calculated one from the Materials Project"}, "values": {"electronic_permittivity": 4.22, "refractive_index": 2.05, "principal_refractive_indices": [2.019, 2.039, 2.103], "birefringence": 0.085, "reflectance_below_the_gap": 0.119, "electronic_polarisability_Å3_per_formula_unit": 13.8, "electronic_permittivity_tensor": [[4.22, 0, -0.17], [0, 4.16, 0], [-0.17, 0, 4.28]], "born_charges_e": [{"site": "Y1", "mean": 4.23, "tensor": [[3.87, 0, -0.54], [0, 4.58, 0], [-0.52, 0, 4.23]]}, {"site": "Y2", "mean": 3.89, "tensor": [[3.69, 0, 1.07], [0, 4.76, 0], [0.78, 0, 3.21]]}, {"site": "Y3", "mean": 4.12, "tensor": [[4.25, 0.64, -0.47], [-0.08, 3.68, 0.04], [-0.38, 0.48, 4.42]]}, {"site": "W", "mean": 6.52, "tensor": [[6.77, 0.42, -0.63], [0.13, 5.91, -0.08], [-0.6, -0.14, 6.89]]}, {"site": "O1", "mean": -2.36, "tensor": [[-3.99, 0.6, 0.11], [0.73, -1.6, -0.33], [0.07, -0.44, -1.49]]}, {"site": "O2", "mean": -2.38, "tensor": [[-1.4, -0.35, -0.19], [-0.33, -1.77, 0.81], [-0.1, 0.75, -3.98]]}, {"site": "O3", "mean": -2.49, "tensor": [[-1.91, -0.45, 0.41], [-0.49, -2.92, 0.92], [0.4, 0.94, -2.65]]}, {"site": "O4", "mean": -2.49, "tensor": [[-2.14, 0.28, 0.08], [0.19, -2.43, 0.17], [0.16, 0.36, -2.89]]}, {"site": "O5", "mean": -2.4, "tensor": [[-2.02, -1.14, 0.26], [-1.2, -3.17, 0.68], [0.31, 0.68, -2.01]]}, {"site": "O6", "mean": -2.58, "tensor": [[-3.35, -0.64, 0.16], [-0.54, -2.38, -0.05], [0.01, -0.12, -2.0]]}]}, "ground_state": {"method": "r²SCAN", "program": "dft", "energy_above_hull_meV_per_atom": 0, "magnetic_order": "none"}, "notes_on_the_results": {"notes": ["The field's k-mesh was a little too coarse. So the response is corrected by two thirds of the change that r²SCAN shows from that mesh to a converged one, since HSE06's electronic permittivity changed by about that share in our tests. Uncorrected, its mean is 4.20."]}, "run_times": {"this_property": ["HSE06 single point (36 atoms, 9 k-points): 2.2 min on 16 vCPUs (Intel Xeon).", "HSE06 DFPT permittivity and Born charges with their ground state (36 atoms, 9 k-points): 23 min on 16 vCPUs (AMD EPYC).", "r²SCAN DFPT permittivity and Born charges with their ground state, 2 runs (36 atoms): 52 s (9 k-points) and 6.0 min (18 k-points, 6×6×6 k-mesh for the field's response in a reduced basis) on 16 vCPUs (AMD EPYC).", "Together these used 8.5 vCPU-hours."]}}